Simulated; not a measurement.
{"formula": "Na4PbGe2S6", "space_group": "C2", "property": "effective masses", "method": {"name": "r²SCAN without spin–orbit coupling or phonons, as the bare bands' conductivity masses, averaged over each edge's carriers at 300 K", "program": "The DFT code and BoltzTraP2 26.3.1", "known_error": "Without spin–orbit coupling, masses in compounds of Tl, Pb, Bi, Po or At can be far off, and in our tests on two lead chalcogenides were about four times the measured ones or more."}, "notes": ["A carrier's mass is the harmonic mean over directions.", "The distance to the next band is the least at one k-point, among the states within 0.1 eV of the edge.", "Spin–orbit coupling on its heavy atoms can change the masses markedly.", "Coordinates of k are in the reciprocal axes of the conventional cell.", "The remaining notes are on the crystal's structure and ground state.", "The gap in r²SCAN is typically 20 to 30% too narrow, by our tests.", "With spin–orbit coupling a gap in r²SCAN is usually too narrow, so it needn't be nearer the real one than the gap without."], "values": {"electron_mass_mₑ": 0.59, "electron_masses_by_direction_mₑ": {"along b": 0.44, "along a": 0.46, "normal to the ab plane": 1.6}, "electron_density_of_states_mass_mₑ": 0.95, "effective_density_of_conduction_states_at_300_K_per_cm3": 2.3e+19, "conduction_bottom_at": "zone-boundary point k = (0, 0, 0.5)", "distance_to_the_next_conduction_band_eV": 0.78, "hole_mass_mₑ": 1.1, "hole_masses_by_direction_mₑ": {"at 11° from the normal to the ab plane": 0.55, "along b": 2.4, "at 11° from a": 2.6}, "hole_density_of_states_mass_mₑ": 2.2, "effective_density_of_valence_states_at_300_K_per_cm3": 8.2e+19, "valence_top_at": "zone-boundary point k = (0, 0, 0.5)", "distance_to_the_next_valence_band_eV": 0.75}, "structure": {"cell": {"a": 6.838, "b": 11.801, "c": 7.715, "beta": 107.12}, "sites": [["Na", "2a", 0, 0, 0], ["Na", "2a", 0, 0.3213, 0], ["Na", "2a", 0, 0.6449, 0], ["Na", "2b", 0, 0.4883, 0.5], ["Pb", "2b", 0, 0.1572, 0.5], ["Ge", "4c", 0.0524, 0.8223, 0.6629], ["S", "4c", 0.2265, 0.8229, 0.2455], ["S", "4c", 0.2403, 0.9774, 0.7535], ["S", "4c", 0.2375, 0.6659, 0.7523]], "relaxed_in": "r²SCAN", "starting_structure": "a calculated one from the Materials Project"}, "ground_state": {"method": "r²SCAN", "program": "dft", "energy_above_hull_meV_per_atom": 0, "magnetic_order": "none"}, "run_times": {"this_property": ["r²SCAN single point with band energies, 6 runs (13 atoms, 32 k-points): from 6 s (bands at 60 k-points) to 21 s (bands at 258 k-points) on 16 vCPUs, summing to 86 s.", "r²SCAN single point with band energies (13 atoms, 32 k-points, bands at 1 k-point): 17 s on 4 vCPUs (Intel Xeon).", "BoltzTraP2, band interpolation and Boltzmann transport (13 atoms, 2 bands, 620 irreducible k-points): 22 s on 4 vCPUs (AMD EPYC).", "Together these used 26 vCPU-minutes."]}}